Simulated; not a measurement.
{"formula": "Ba2MnZn2As2O2", "space_group": "I4/mmm", "property": "electric field gradients and quadrupole couplings", "method": {"name": "r²SCAN", "program": "dft", "known_error": "In our tests on 74 crystals, none a known magnet or with a U, 83 quadrupole couplings lay typically 10% from the measured ones, but small ones can be far off, and in four salts with nearly degenerate d orbitals Fe's Mössbauer splittings were mostly 1.6 to 3 times too large."}, "notes": ["The gradients are for atoms at rest. Vzz is the tensor's principal value of largest size. A coupling is the size of eQVzz/h, for the isotope's tabulated quadrupole moment Q (Stone, IAEA, INDC(NDS)-0833, 2021).", "The gradients are those of the magnetic state, whose order, uneven filling of the orbitals or slight distortion can give a site a gradient or an asymmetry that the structure's symmetry forbids. Where it makes a site's atoms differ, the largest is given. An NQR line leaves out the hyperfine field of that order, which would split it.", "The remaining notes are on the crystal's structure and ground state.", "r²SCAN can give a metal moments that are too large, or that the real one lacks, and can choose the wrong order."], "caution": "Some of these results are doubtful; see the notes after them.", "values": {"sites": {"Ba": {"Vzz_1e21_V_per_m2": -0.03}, "Mn": {"Vzz_1e21_V_per_m2": 13.1, "asymmetry": 0.0, "isotope": "55Mn", "quadrupole_coupling_size_MHz": 104, "highest_NQR_line_MHz": 31.3}, "Zn": {"Vzz_1e21_V_per_m2": -0.7, "asymmetry": 0.0, "isotope": "67Zn", "quadrupole_coupling_size_MHz": 2.06, "highest_NQR_line_MHz": 0.619}, "As": {"Vzz_1e21_V_per_m2": 1.01, "asymmetry": 0.0, "Vzz_axis": "along c", "isotope": "75As", "quadrupole_coupling_size_MHz": 7.63, "highest_NQR_line_MHz": 3.81}, "O": {"Vzz_1e21_V_per_m2": 4.89, "asymmetry": 0.66, "isotope": "17O", "quadrupole_coupling_size_MHz": 3.03, "highest_NQR_line_MHz": 0.847}}}, "structure": {"cell": {"a": 4.224, "c": 19.505}, "sites": [["Ba", "4e", 0, 0, 0.4089], ["Mn", "2a", 0, 0, 0], ["Zn", "4d", 0, 0.5, 0.25], ["As", "4e", 0, 0, 0.175], ["O", "4c", 0, 0.5, 0]], "relaxed_in": "r²SCAN", "starting_structure": "a calculated one from the Materials Project"}, "ground_state": {"method": "r²SCAN", "program": "dft", "energy_above_hull_meV_per_atom": 3, "magnetic_order": "antiferromagnetic", "kind_of_order_is_decided_in_this_method": false}, "notes_on_the_results": {"notes": ["At As, a coarser mesh of k-points changes the gradient by 6%.", "By Löwdin's projections, As's p orbital along the axis of Vzz holds 1.48 electrons, and the two across it 1.46 each on average. These counts move charge from anions to cations, so they compare only between sites with like neighbours, and to about 0.03 electron. So small an imbalance says little about the gradient.", "At Ba, Mn, Zn and O, a coarser mesh of k-points may change the gradient by up to a quarter, or by 0.04 × 10²¹ V/m² where it is small.", "At Ba the asymmetry comes out as 0.00, and 137Ba's coupling and highest NQR line as 0.195 and 0.098 MHz. Only Vzz is given as a value, and it shows only that the gradient is near zero, since in a metal so small a one may be mostly the k-mesh's noise.", "The remaining notes are on the crystal's structure and ground state.", "The magnetic order is undecided, since the lowest states are too close to rank with confidence."]}, "run_times": {"this_property": ["r²SCAN single point with electric field gradients, 2 runs (18 atoms, spin-polarised): 12 s (288 k-points) and 18 s (576 k-points) on 16 vCPUs (AMD EPYC).", "r²SCAN single point (18 atoms, 288 k-points, spin-polarised): 36 s on 16 vCPUs (Intel Xeon).", "Together these used 18 vCPU-minutes."]}}